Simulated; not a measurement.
{"defect": "La in place of Si", "place": "2.7 Å into the amorphous SiO₂ from interface 1, amorphous La₂O₃ under amorphous SiO₂", "stack": "amorphous La₂O₃ on amorphous SiO₂", "series": ["La on the Si site of amorphous SiO₂ in a stack of amorphous La₂O₃ on amorphous SiO₂, by its depth at interface 1, amorphous La₂O₃ under amorphous SiO₂"], "model": "The clean cell has 195 atoms and is 11.0 × 11.0 Å in the plane. It repeats 13 Å of amorphous La₂O₃ and 13 Å of amorphous SiO₂, with no vacuum. The periodic stack has 13 Å of amorphous La₂O₃ and 13 Å of amorphous SiO₂, with two abrupt interfaces and no hydrogen. Both glasses were melted and quenched together, with walls to keep their cations from mixing, on the learned potential NEP89, and then annealed on the learned potential PET-MAD, while a restraint kept the layers from polarising along the normal. This one was chosen from 8 that r²SCAN relaxed, by their energies, gaps, built-in fields and odd coordinations. r²SCAN aged it by keeping whichever of 280 local disturbances lowered it, and relaxed its atoms and its period at a fixed area. It is one model of many possible local structures.", "method": "Plane-wave PAW DFT in our DFT code, with waves that fade out about a cutoff of 510 eV and end at 561, the one k-point (¼, ¼, ¼) and 0.01 eV of Gaussian smearing. The meta-GGA r²SCAN and the screened hybrid HSE06 each relaxed all the atoms, at a fixed lattice. The learned potential PET-MAD, which knows no charge, relaxed 78 starts near this site and proposed 20 forms. Rough neutral single points, and then the relaxed states' orbitals, suggested which charges could be stable with the Fermi level between about -1.6 and 5.4 eV on HSE06's scale below. No charge past ±4 was tried, nor past ±2 in a cell that differs from the clean one only by an O atom or an added H. r²SCAN relaxed the likeliest forms, and some that were built by rule, with the charge +4, +3, +1, 0, −1 or −2. In each charge that it held, it also relaxed any new form among the lowest two that another learned potential found from those forms and 32 or more distortions. That search had two rounds, whose starts and forms are counted together, repeats included. The second had more and other distortions, and handed up to twice as many forms to r²SCAN. HSE06 relaxed the lowest of them and further starts, with the charge 0, −1 or −2. Each charge's lowest state was then solved again, in every functional, with a free spin and a search for lower electronic states. A charge counts only if it stays at the defect. Its periodic images are removed by this study's own solution of Komsa and Pasquarello's model, with a Gaussian charge and a fitted dipole between layers of calculated permittivity, lined up at the far atoms. As a check, HSE06 relaxed each state again in a cell of twice the area, without that search. A layer's band edges are calculated apart, in the same functional on a k-mesh, and lined up by the potential at its inner atoms. They are the bulk material's, and lack a thin layer's confinement, though a monolayer's are those of the lone sheet. A crystal's have r²SCAN's shift from spin–orbit coupling, which nothing else has, and a glass's lie in the tails of its bands. No energy has vibrations or temperature.", "known_errors": "Against 10 measured levels of dangling bonds at Si and SiC under SiO₂, HSE06 was 0.58 eV off on average (28% of the gap). That failed our check, as it did no better between like cases than predicting no change. On Si its +1/0 levels were on average 0.31 eV too low (28%), and its 0/−1 levels 0.13 eV too high (12%). On SiC those of a C adatom over a second-layer C, which may not be the measured centre, were 2.01 eV too high (62%). Against 46 measured levels of main-group defects in bulk crystals, placed in the middle of such stacks' channels, HSE06 gave a value for 43, and was 0.13 eV off on average (7% of the gap). That missed our marks, but beat predicting no change between like cases. Against 24 measured levels of transition metals placed likewise, HSE06 was 0.18 eV off on average (13% of the gap). That passed our check. Against 9 measured levels in insulators, which are less surely assigned, HSE06 gave a value for 7, and was 0.54 eV off on average (8% of the insulator's calculated gap), mostly too low. That missed our marks, but beat predicting no change between like cases. Against 36 measured valence offsets at insulators, HSE06 was 0.73 eV off on average (36% of their size), mostly too low. That missed our marks, but beat predicting no change between like cases. HSE06's isotropic hyperfine couplings were a median of 22% from 9 measured ones. That missed our marks, but beat predicting no change between like cases. A 4×4 k-mesh moved r²SCAN's formation energies of seven defects by up to 0.03 eV (about 1%) in a stack on Si that is 12 Å wide, and a Si vacancy's by 0.18 eV (about 5%) in one of 11 Å. The search for forms had one round unless the method says two, and it can miss a lower one, above all in a glass. After one round, a harder search put some charge over 0.1 eV lower in r²SCAN in 18 of 70 random defects, by 0.55 eV on average (19% of those formation energies) and up to 1.3. After two, a third round did so in 8 of 50 others, by 0.47 eV on average (23% of those formation energies) and up to 1.0. A state with fewer than two unpaired electrons had our DFT code's light search for lower electronic states, and its standard one lowered none of 180 such states. In 139 defects, VASP's r²SCAN levels on the same structures differed by 0.02 eV on average (0.8% of the first layer's HSE06 gap).", "notes": ["In HSE06 these atoms have left their sites in the clean stack, by up to 1.7 Å: in charge −1, O64 and O186. The energies and levels of such a charge include that rearrangement.", "In HSE06's charge −1 the stack has rebonded well beyond the defect, and an atom over 5 Å away has moved by over 1 Å. Its energy and levels include that rearrangement.", "In HSE06's charge −1 the atoms that have moved or rebonded reach nearly or right across the cell, so that form may need its own periodic images. ", "None of the other charges that were tried gave HSE06 a deep level in that range. This cell can't show a shallow level.", "The defect may have further levels in its own layer's wider gap, since a charge whose orbital lies in the bands of amorphous La₂O₃ can't be kept on it here."], "conventions": "Edges, levels and orbitals count from each functional's own valence edge of amorphous La₂O₃, where that layer comes nearest to the defect. A formation energy has the Fermi level there, and exchanges atoms with double hcp La and Si. A solid element has its r²SCAN structure, a dense k-mesh, and no spin unless it's Cr, Mn, Fe, Co or Ni. A hybrid's energy for a metal is a doubtful zero, as the program often warned there of an unstable state, and its search lowered Co and Ni by 0.1 to 0.3 eV an atom. Atoms keep their numbers in the clean stack. The near atoms' places count from the defect's centre, with z across the layers. Each is at its periodic image nearest that, so a bond may cross the cell's edge. An IAO charge is an atom's charge in our DFT code's intrinsic atomic orbitals.", "the_site_in_the_clean_stack_in_HSE06": {"atoms": [{"atom": "Si125", "bonds_angstrom": ["O 1.604", "O 1.629", "O 1.640", "O 1.654"], "bond_angles_degrees": [102.9, 103.7, 111.4, 112.4, 112.8, 113.0], "iao_charge": 1.72}]}, "band_edges_eV": {"HSE06": {"amorphous La₂O₃": {"valence": 0.0, "conduction": 4.72}, "amorphous SiO₂": {"valence": -2.03, "conduction": 5.45}}, "HISS": {"amorphous La₂O₃": {"valence": 0.0, "conduction": 5.35}, "amorphous SiO₂": {"valence": -2.3, "conduction": 6.24}}, "TASK": {"amorphous La₂O₃": {"valence": 0.0, "conduction": 4.85}, "amorphous SiO₂": {"valence": -2.09, "conduction": 6.41}}, "r²SCAN": {"amorphous La₂O₃": {"valence": 0.0, "conduction": 3.73}, "amorphous SiO₂": {"valence": -1.84, "conduction": 4.52}}}, "lowest held charges as the Fermi level rises through the gap of amorphous La₂O₃": {"HSE06": ["−1"], "HISS": ["−1"], "TASK": ["−1"], "r²SCAN": ["−1"]}, "charge_states": [{"charge": "−1", "formation_energy_eV": {"HSE06": 2.08, "HISS": 2.7, "r²SCAN": 1.12}, "in_HSE06": {"net_spin_moment_mu_B": 0, "atoms": [{"atom": "La196", "bonds_angstrom": {"O140": 2.102, "O165": 2.159, "O183": 2.323, "O135": 2.807, "O175": 2.925}, "iao_charge": 1.2}, {"atom": "La5", "bonds_angstrom": {"O186": 2.229, "O48": 2.276, "O190": 2.276, "O181": 2.768, "O54": 3.008, "O183": 3.023}, "iao_charge": 1.21, "iao_charge_in_the_clean_stack": 1.2}, {"atom": "O180", "bonds_angstrom": {"Si107": 1.622, "Si94": 1.649}, "bond_angles_degrees": [130.6], "iao_charge": -0.91, "iao_charge_in_the_clean_stack": -0.9}, {"atom": "La16", "bonds_angstrom": {"O76": 2.279, "O195": 2.315, "O55": 2.41, "O137": 2.453, "O47": 2.454}, "iao_charge": 1.07, "iao_charge_in_the_clean_stack": 1.1}, {"atom": "O87", "bonds_angstrom": {"La35": 2.26, "La32": 2.32, "La10": 2.334}, "bond_angles_degrees": [107.1, 120.5, 129.5], "iao_charge": -0.69, "iao_charge_in_the_clean_stack": -0.69}, {"atom": "La34", "bonds_angstrom": {"O89": 2.26, "O190": 2.444, "O63": 2.465, "O45": 2.522, "O62": 2.57, "O126": 2.582}, "iao_charge": 1.16, "iao_charge_in_the_clean_stack": 1.2}, {"atom": "O64", "bonds_angstrom": {"Si107": 1.581, "La1": 2.4, "La25": 2.518}, "bond_angles_degrees": [106.6, 122.0, 130.6], "iao_charge": -0.87, "iao_charge_in_the_clean_stack": -0.87}], "new_bonds_angstrom": {"La5–O183": 3.02, "La7–O166": 2.81, "La11–O74": 2.99, "La19–O186": 2.42, "La25–O64": 2.52, "La31–O89": 2.89, "La34–O62": 2.57, "O135–La196": 2.81, "O140–La196": 2.1, "O165–La196": 2.16, "O175–La196": 2.92, "O183–La196": 2.32}, "broken_bonds_angstrom": {"La5–O180": 3.22, "La16–O87": 3.41, "La34–O64": 4.5}, "largest_move_of_a_host_atom_angstrom": {"within 5 Å": 1.5, "beyond": 1.66}, "localised_orbitals": [{"eV": 5.1, "spin": "both", "filling": 0.0, "share_on_the_near_atoms": 0.5, "largest_shares": {"La196": 0.24, "O148": 0.07, "O135": 0.05, "O172": 0.04}}, {"eV": 6.01, "spin": "both", "filling": 0.0, "share_on_the_near_atoms": 0.47, "largest_shares": {"La196": 0.22, "La15": 0.04, "O135": 0.04, "O140": 0.04}}], "included_correction_for_periodic_images_eV": -0.25, "near_atoms_angstrom": {"La196": [0.0, 0.0, 0.0], "O140": [-0.88, -0.68, -1.78], "O165": [-0.66, 2.05, -0.17], "O183": [2.14, 0.06, -0.9], "O135": [-0.77, 0.9, 2.54], "O175": [-2.71, -0.05, 1.09], "Si102": [2.84, -1.23, -1.55], "O77": [1.33, 2.35, 2.17], "Si116": [-2.4, 0.76, 2.45], "Si110": [-1.23, 3.35, -0.88], "O63": [1.97, -1.86, -2.72], "Si103": [0.09, 2.15, 3.2], "O161": [-3.34, -2.11, -0.36], "O46": [3.12, -2.42, -0.43], "La15": [-0.35, -2.62, -3.07], "Si101": [-3.98, -0.88, 0.41], "La25": [-2.03, 0.75, -3.5], "O186": [0.08, 1.29, -4.09], "La5": [2.01, 1.99, -3.22], "O64": [-4.27, -0.29, -2.98], "O181": [2.26, 4.6, -2.34], "O190": [2.99, 0.75, -4.86], "Si107": [-5.42, 0.19, -2.01], "O180": [5.07, 1.7, -2.26], "O62": [0.6, -2.69, -5.26], "La34": [2.95, -1.69, -4.97], "O48": [1.62, 3.4, -4.96], "La1": [-4.25, -2.47, -3.97], "Si94": [-5.29, 2.91, -3.18], "O54": [4.49, 3.46, -4.09], "O45": [3.51, -4.12, -4.58], "O126": [5.42, -1.98, -5.68], "O89": [3.24, -2.29, -7.13], "O47": [2.07, -4.21, -9.73], "O195": [0.56, -1.78, -10.79], "O55": [-0.79, 5.33, -9.99], "La16": [0.25, -4.0, -11.37], "La35": [4.34, -4.37, -10.68], "La10": [3.44, -0.75, -12.11], "La32": [3.16, -4.42, 11.87], "O87": [3.41, -3.08, -12.29], "O137": [-1.28, -3.28, 12.88], "O76": [1.25, -5.22, 13.02]}}, "higher_forms_without_the_electronic_search": {"HSE06": [{"eV_higher": 0.07, "net_spin_moment_mu_B": 0, "new_bonds_angstrom": {"La11–O74": 2.95, "La19–O186": 2.41, "O135–La196": 2.74, "O140–La196": 2.12, "O165–La196": 2.22, "O175–La196": 2.72, "O183–La196": 2.21}, "broken_bonds_angstrom": {"La5–O54": 3.2, "La5–O180": 3.16, "La11–O58": 3.16}}], "r²SCAN": [{"eV_higher": 0.1, "net_spin_moment_mu_B": 0, "new_bonds_angstrom": {"La11–O74": 2.98, "La19–O186": 2.43, "O135–La196": 2.73, "O140–La196": 2.12, "O165–La196": 2.23, "O175–La196": 2.73, "O183–La196": 2.22}, "broken_bonds_angstrom": {"La5–O54": 3.31, "La5–O180": 3.19}}, {"eV_higher": 0.57, "net_spin_moment_mu_B": 0, "new_bonds_angstrom": {"La17–O89": 2.79, "O135–La196": 2.87, "O140–La196": 2.23, "O165–La196": 2.32, "O175–La196": 2.88, "O183–La196": 2.27, "O186–La196": 2.34}, "broken_bonds_angstrom": {"La5–O54": 3.18, "La23–O81": 3.16, "La24–O62": 3.29}}]}}], "to_add_to_HSE06's_formation_energies_eV": {"with La from amorphous La₂O₃ that is in equilibrium with the element O": 8.48, "with Si from amorphous SiO₂ that is in equilibrium with the element O": -8.58}, "charges_tried_and_not_held": {"HSE06": {"0": "the charge or a change of bonds went elsewhere in the stack", "−2": "an electron lay in the stack's own empty states, wholly or in part"}, "r²SCAN": {"+4": "a hole lay in the stack's own filled states, wholly or in part", "+3": "a hole lay in the stack's own filled states, wholly or in part", "+1": "the charge or a change of bonds went elsewhere in the stack", "0": "the charge or a change of bonds went elsewhere in the stack", "−2": "an electron lay in the stack's own empty states, wholly or in part"}}, "agreement_of_the_functionals": {"formation_energies_of_one_sign": "1 of 1"}, "run_times": ["r²SCAN relaxation in our DFT code (195 atoms): 94 s on 16 vCPUs (AMD EPYC).", "search of the defect's forms with the learned potential PET-MAD, 2 runs (195 atoms): 313 to 325 s each on 16 vCPUs (AMD EPYC, Intel Xeon).", "r²SCAN single point with a search for lower states in our DFT code (195 atoms): 114 s on 16 vCPUs (AMD EPYC).", "r²SCAN rough single points on the proposed forms in our DFT code, 6 runs (195 atoms): 73 to 186 s each on 16 vCPUs (AMD EPYC 9755, Intel Xeon 6975P-C, Intel Xeon Platinum 8259CL).", "r²SCAN relaxation in our DFT code, 18 runs (195 atoms): 13 to 39 s each on one H100.", "relaxations with a learned potential, and not DFT, 2 runs (195 atoms): 9 to 15 s each on one shared H100.", "r²SCAN single point with a search for lower states in our DFT code, 2 runs (195 atoms): 11 to 12 s each on one H100.", "HSE06 relaxation in our DFT code (195 atoms): 438 s on 16 vCPUs (AMD EPYC).", "HSE06 single point with a search for lower states in our DFT code (195 atoms): 28 s on one H200.", "HSE06 relaxation in our DFT code, 6 runs (195 to 390 atoms): 21 to 72 s each on one H100.", "HSE06 single point with a search for lower states in our DFT code (195 atoms): 30 s on one H100.", "HISS single point with a search for lower states in our DFT code (195 atoms): 44 s on one H100.", "HISS single point with a search for lower states in our DFT code (195 atoms): 43 s on one H200.", "TASK single point with a search for lower states in our DFT code (195 atoms): 12 s on one H100.", "TASK single point with a search for lower states in our DFT code (195 atoms): 116 s on 16 vCPUs (AMD EPYC)."]}